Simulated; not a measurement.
{"formula": "NdY3S6", "space_group": "P2_1/m", "property": "Bader charges", "method": {"name": "r²SCAN, with Bader's analysis of the density", "program": "our DFT code", "known_error": "In our tests on ten compounds of lanthanides with 4f in the core, our DFT code's charge on the lanthanide was 0.03 to 0.08 e higher than VASP's, and no other element's differed by more."}, "notes": ["Sites are numbered by element in the order of the structure's list, and are given only where an element's atoms differ by 0.05 e or more.", "A Bader charge is not an oxidation state: in a salt it's usually smaller, and in an alloy it also counts how the atoms share the space.", "Our own script averages the atoms' charges, and gives any maximum of the density on a bond between two like atoms of a non-metal or metalloid to those atoms.", "The remaining notes are on the crystal's structure and ground state.", "Nd is calculated as trivalent, with its 4f electrons held in the core, so their moment and levels are left out. Its PAW file is pslibrary's, regenerated with an added f projector that was set by agreement with VASP.", "The gap in r²SCAN is typically 20 to 30% too narrow, by our tests."], "values": {"mean_charges_e": {"Nd": 1.98, "Y": 2.04, "S": -1.35}, "charges_of_unlike_sites_e": {"S1": -1.32, "S2": -1.38, "S3": -1.33, "S4": -1.36, "S5": -1.33, "S6": -1.37}, "mean_basin_volumes_Å3": {"Nd": 18.9, "Y": 14.5, "S": 29.3}}, "structure": {"cell": {"a": 11.082, "b": 3.991, "c": 11.357, "beta": 108.71}, "sites": [["Nd", "2e", 0.0484, 0.25, 0.194], ["Y", "2e", 0.1615, 0.25, 0.5862], ["Y", "2e", 0.4394, 0.25, 0.3323], ["Y", "2e", 0.6809, 0.25, 0.0024], ["S", "2e", 0.1164, 0.25, 0.9628], ["S", "2e", 0.3957, 0.25, 0.5596], ["S", "2e", 0.4773, 0.25, 0.1116], ["S", "2e", 0.7371, 0.25, 0.7731], ["S", "2e", 0.8048, 0.25, 0.2513], ["S", "2e", 0.9181, 0.25, 0.5947]], "relaxed_in": "r²SCAN", "starting_structure": "a calculated one from the Materials Project"}, "ground_state": {"method": "r²SCAN", "program": "our DFT code", "energy_above_hull_meV_per_atom": 0, "magnetic_order_without_4f_moments": "none"}, "run_times": {"this_property": ["Our DFT code, r²SCAN single point with Bader charges (20 atoms, 84 k-points): 11 s on 16 vCPUs (AMD EPYC)."]}}